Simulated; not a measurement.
{"formula": "PbFeO(BO3)", "space_group": "Pnma", "property": "the elastic constants, and the bulk, shear and Young's moduli", "method": {"name": "small strains, starting from the crystal as relaxed in PBE", "program": "our DFT code", "run_in": "PBE", "as_run": ["Our DFT code strained the relaxed crystal, in PBE."], "by_quantity": ["bulk modulus: PBE, Hill's mean"], "in_general": "The cell is strained slightly along each independent direction, its atoms are relaxed, and the elastic constants are read from the stresses, in the ground state's own method and magnetic order. The moduli are Hill's means for a dense polycrystal at 0 K. They say how a perfect crystal gives at first, and nothing of when it yields or breaks. Our DFT code, VASP or ABINIT gives the forces and stresses, and our own scripts fit the constants to them. Outside our DFT code they also relax the atoms, and they correct VASP's stress for its cutoff."}, "notes": ["Our DFT code strained the relaxed crystal, in PBE."], "caution": "Some of these results are doubtful; see the notes after them.", "values": {"bulk_modulus_in_GPa": 46, "shear_modulus_in_GPa": 25, "Young's_modulus_in_GPa": 64}, "structure": {"cell": {"a": 7.068, "b": 6.015, "c": 8.591}, "sites": [["Pb", "4c", 0.0632, 0.25, 0.3514], ["Fe", "4a", 0, 0, 0], ["B", "4c", 0.2828, 0.25, 0.7653], ["O", "4c", 0.1928, 0.25, 0.9081], ["O", "4c", 0.3989, 0.25, 0.3925], ["O", "8d", 0.1697, 0.5498, 0.1933]], "relaxed_in": "PBE", "starting_structure": "a measured one from the Crystallography Open Database"}, "notes_on_the_results": {"notes": ["Elastic constants in GPa (atoms relaxed under strains of about 1%, x along a and y in the plane of a and b): C₁₁ = 37.5, C₁₂ = 27.0, C₁₃ = 51.9, C₂₂ = 157, C₂₃ = 64.7, C₃₃ = 100, C₄₄ = 57.4, C₅₅ = 43.5, C₆₆ = 31.4.", "A polycrystal, by Hill's mean: bulk modulus 46.3 GPa, shear modulus 25.4 GPa, Young's modulus 64.4 GPa, Poisson's ratio 0.27. The crystal is so anisotropic that the mean is only a rough guide, since Reuss's and Voigt's bounds put the bulk modulus between 28.0 and 64.7 GPa and the shear modulus between 14.3 and 36.5 GPa."]}, "run_times": {"this_calculation": ["Our DFT code, PBE relaxation in a fixed cell for the elastic constants, 7 runs (28 atoms, 144 k-points, spin-polarised): from 27 s (2 steps) to 3.2 min (5 steps) on 16 vCPUs, summing to 12 min.", "Our DFT code, PBE single point for the elastic constants (28 atoms, 144 k-points, spin-polarised): 19 s on 16 vCPUs (AMD EPYC).", "Together these used 3.4 vCPU-hours."]}}